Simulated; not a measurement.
{"formula": "AcRhSbO", "space_group": "P4/nmm", "property": "magnetic ground state among collinear orders", "method": {"name": "r²SCAN", "program": "dft", "known_error": "On metals with no moment on V to Ni or in an f shell in our tests, it told rightly whether a magnet has a net moment or is an antiferromagnet in 4 of 7, gave moments to 7 of 18 that have no magnetic order, and made weak magnets' moments several times too large."}, "notes": ["The moments are spins alone, and a site's is that within a sphere whose radius is about 0.4 of its atom's shortest bond.", "The values with spin–orbit coupling rest on a further run, with no atom moved and the spins started along c. All the others leave it out.", "The polarisation is averaged over about 0.1 eV."], "caution": "Some of these results are doubtful; see the notes after them.", "structure": {"origin_choice": 2, "cell": {"a": 4.353, "c": 9.11}, "sites": [["Ac", "2c", 0.25, 0.25, 0.3664], ["Rh", "2a", 0.75, 0.25, 0], ["Sb", "2c", 0.25, 0.25, 0.8458], ["O", "2b", 0.75, 0.25, 0.5]], "relaxed_in": "r²SCAN", "starting_structure": "a calculated one from the Alexandria database"}, "values": {"magnetic_order": "ferromagnetic", "kind_of_order_is_decided_in_this_method": false, "net_moment_μB_per_formula_unit": 0.29, "magnetisation_T": 0.039, "site_moments_μB": {"Rh": 0.27}, "spin_polarisation_at_fermi_level_percent": 22, "with_spin_orbit": {"sizes_of_spin_moments_μB": {"Rh": 0.28}, "net_spin_moment_μB_per_formula_unit": 0.33}, "without_it_on_the_same_k_points": {"sizes_of_spin_moments_μB": {"Rh": 0.28}, "net_spin_moment_μB_per_formula_unit": 0.33}, "list_of_orders": [{"order": "spins opposed in all of the Rh–Rh pairs at 9.11 Å", "energy_meV_per_magnetic_atom": -0.1}, {"order": "parallel spins", "energy_meV_per_magnetic_atom": 0}, {"order": "spins opposed in half of the Rh–Rh pairs at 9.11 Å", "energy_meV_per_magnetic_atom": 0.0}, {"order": "no moments", "energy_meV_per_magnetic_atom": 13.8}]}, "ground_state": {"method": "r²SCAN", "program": "dft", "energy_above_hull_meV_per_atom": 0}, "notes_on_the_results": {"notes": ["By their coarse meshes of k-points, the list's energies can be several meV off.", "The magnetic order is undecided, since the lowest states are too close to rank with confidence. The values are for one of them. DFT often gives a metal weak moments that the real one lacks, so this one's may not be real.", "This is the lowest state found from 11 collinear starts. The list's distances and energies, per Rh, are from rougher runs with fewer k-points, on the structure relaxed from parallel spins. With the full k-points, and relaxed only where that promised a gain, the best other state lies within 0.1 meV per Rh of it."]}}